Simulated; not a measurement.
{"formula": "KNaNdTaO5", "space_group": "P4/nmm", "property": "point defect", "of": {"defect": "Mg on Nd's site"}, "method": {"name": "r²SCAN supercell at one k-point, searched from several starting structures in PBEsol, corrected for its size, and set against HSE06's band edges", "program": "VASP 6.6.1, with our DFT code for the band edges and the permittivity, and pydefect 0.10.1 for the correction", "known_error": "Twenty-four acceptors' levels were 0.26 eV from measured ones on average, and mostly too deep; formation energies were 0.5 eV off for Schottky and Frenkel pairs, nearly all in halides, and a like calculation of neutral oxygen vacancies was 0.8 eV off."}, "notes": ["Charges from +3 to −1 were calculated, in a supercell of 72 atoms whose images lie 11.5 Å apart. There, at one mean-value k-point, away from Γ, VASP relaxed 19 defect structures with PBEsol, and then, with r²SCAN, the best at each charge that the defect held. A relaxation stops, often at its first step in the second functional, once it is predicted to gain under 4 meV more in the first or 8 meV in the second, and that gain is counted. One that runs out of steps may have up to 50 meV left. The size correction (after Kumagai and Oba) uses a static permittivity of 11.9 to 12.9 by axis.", "This Mg has no valence electron left to give once the defect's charge is −1, so at +1 the further holes are on the host's atoms. Only the nearest neighbours are listed, so longer bonds may be left out. In such a compound of Ta, HSE06's gap may be too wide as well as too narrow, and the levels' depths err with it. The edges' error also passes into the formation energies of charged states, and of those with a shallow or localised carrier.", "The remaining notes are on the crystal's structure and ground state.", "Nd is calculated as trivalent, with its 4f electrons held in the core, so their moment and levels are left out. Its PAW file is pslibrary's, regenerated with an added f projector that was set by agreement with VASP.", "The gap in r²SCAN is usually too narrow, but the 4f levels that are left out, above all Pr's and Tb's, can really lie inside a wide gap, and make the real one narrower still.", "The ground state's values with spin–orbit coupling are our DFT code's without it, plus the changes that VASP finds in r²SCAN, since our DFT code can't add it with our PAW files that hold 4f electrons in the core."], "caution": "Some of these results are doubtful; see the notes after them.", "values": {"host_band_gap_eV": 4.97, "stable_charges": [1, -1], "further_charges_may_be_stable": true, "transition_levels": [{"charges": "+1/-1", "above_valence_band_eV": 1.04, "below_conduction_band_eV": 3.93}], "formation_energy_with_fermi_level_at_valence_band_top_eV": {"+1": 1.93, "0": 3.04, "-1": 4.02}, "formation_energy_with_fermi_level_in_mid_gap_eV": 1.53, "growth_for_these_energies": {"favours_the_defect": "most", "chemical_potentials_from_elements_at_0_K_eV": {"Mg": -4.85, "Nd": -7.74}, "in_equilibrium_with": ["O₂ gas at 1000 K and 1 bar", "solid K₃TaO₄ (structure by analogy)", "solid Na₃TaO₄ (structure by analogy)", "solid MgO from the Materials Project", "solid KTaO₃ from the Materials Project"]}}, "structure": {"origin_choice": 2, "cell": {"a": 5.742, "c": 8.246}, "sites": [["K", "2a", 0.75, 0.25, 0], ["Na", "2c", 0.25, 0.25, 0.2409], ["Nd", "2b", 0.75, 0.25, 0.5], ["Ta", "2c", 0.25, 0.25, 0.7431], ["O", "2c", 0.25, 0.25, 0.9664], ["O", "8j", 0.0201, 0.0201, 0.6726]], "relaxed_in": "r²SCAN", "starting_structure": "a calculated one from the Materials Project"}, "ground_state": {"method": "r²SCAN", "program": "our DFT code", "energy_above_hull_meV_per_atom": 0, "magnetic_order_without_4f_moments": "none"}, "notes_on_the_results": {"notes": ["Aligned by the mean electrostatic potential, HSE06's valence-band top lies 0.72 eV below r²SCAN's, and its conduction-band bottom 0.30 eV above r²SCAN's, whose gap is 3.95 eV with the supercell's settings. These values leave out spin–orbit coupling, which hardly changes the ground state's gap. The 4f electrons of Nd are held in the core, so any band edge, level or trapping that they would bring is left out. Unless it is said below, a deep level stays put while those edges move, so its depth changes by that edge's shift.", "The level (+1/−1) takes more than one electron at once, but there the charge 0 lies 0.07 eV higher, so near that a negative U isn't shown.", "At a charge of −1, it has 5 O at 2.09 to 2.58 Å, where Nd had 8 O at 2.48 Å (of which 3 O are now 2.92 to 3.01 Å away). At a charge of +1, it has 6 O at 2.09 to 2.47 Å, where Nd had 8 O at 2.48 Å (of which 2 O are now 2.97 to 3.13 Å away), and lies 0.4 Å off the site, and one O atom has moved 1.3 Å off its site, and two O have formed a bond of 1.54 Å. At a charge of +2, with one unpaired electron and 60% of the atoms' spin on one O, it has 6 O at 2.08 to 2.39 Å, where Nd had 8 O at 2.48 Å (of which 2 O are now 2.90 to 3.10 Å away), and lies 0.5 Å off the site, and one O atom has moved 1.3 Å off its site, and two O have formed a bond of 1.51 Å.", "The following capture's numbers are only for information, and aren't settled, since its level may in truth be shallow. At a charge of 0 the defect can capture an electron from the conduction-band bottom, which frees 3.99 eV. The atoms then move, by 4.4 amu^½ Å in mass-weighted distance, and give 1.73 eV to phonons, so the emission peaks at 2.26 eV. Of that relaxation, 0.41 eV is the correction for the cell's size, mostly for the ions' polarisation beyond it. The motion and its forces are only those within the cell. By the forces that set off that motion, the phonons' mean energy is 48 meV, and so the Huang–Rhys factor is 36. That makes the band 0.68 eV wide at half its height in the cold, and 0.80 eV at 300 K. The two states' parabolas cross 0.74 eV up, which is the classical barrier to capture without light. Any error in HSE06's gap passes into these energies. This capture is at the level (0/−1), 0.98 eV above the valence-band top and 3.99 eV below the conduction-band bottom. That isn't among the levels above, since the state at a charge of 0 misses being stable by 0.07 eV where it comes nearest. In that state, with one unpaired electron and 87% of the atoms' spin on two O, it has 5 O at 2.09 to 2.28 Å, where Nd had 8 O at 2.48 Å (of which 3 O are now 2.87 to 3.10 Å away), and lies 0.3 Å off the site, and one O atom has moved 0.7 Å towards the defect's site.", "At a charge of +2 the last hole lies on the host, is repelled by the defect, and is bound by less than the valence-band top moves from r²SCAN to HSE06, so that charge isn't counted. Whether a charge more positive than +1 is stable isn't known, since that turns on an energy that this method can't give.", "These numbers aren't settled, and are only for information. With the Fermi level at the valence-band top, the formation energy came out at 3.39 eV at a charge of +3 and 1.53 eV at +2. Counted from the valence-band top, the runs put the level (+2/+1) at 0.40 eV.", "O₂ is taken as no richer than at 1000 K and 1 bar, and all else is at 0 K. With the Fermi level less than 0.95 eV below the conduction-band bottom its energy is below zero, so it would form until it had pushed the Fermi level back."]}, "run_times": {"this_property": ["Our DFT code, r²SCAN single point (18 atoms, 36 k-points): 5 s on 4 vCPUs (AMD EPYC).", "Our DFT code, HSE06 single point (18 atoms, 32 k-points): 19 s on 16 vCPUs (AMD EPYC).", "Our DFT code, r²SCAN single point with band energies (18 atoms, 64 k-points, bands at 4 k-points): 15 s on 4 vCPUs (Intel Xeon).", "Our DFT code, r²SCAN DFPT Γ-point phonons, permittivity and Born charges with their ground state (18 atoms, 36 k-points): 2.6 min on 16 vCPUs (AMD EPYC).", "pydefect, finite-size charge corrections, 21 runs: 2 to 4 s each on 4 vCPUs, summing to 52 s.", "Its runs, timed or not, include those on the perfect crystal, and any on an element, but not those behind its hull of competing phases."]}}